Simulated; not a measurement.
{"formula": "Zn2SiO4", "space_group": "Pnma", "property": "orbital make-up of the electronic states", "method": {"name": "r²SCAN, with Löwdin's projections of the states", "program": "our DFT code", "known_error": "In our tests on 61 crystals, our DFT code and VASP agreed within 0.05 eV on a centre and 1 point on a share nine times in ten, but another choice of orbitals often changes a share by 10 to 60% of itself, and typically moves a centre by 0.1 eV, or by 0.3 for an early metal's d and 0.7 for a metal's p."}, "notes": ["Our DFT code projects the states on free atoms' orbitals, made orthogonal by Löwdin's method, and our own script averages over energy, so counts and shares are approximate.", "A shell's centre is the mean energy of the middle 80% of its filled states, over all its element's atoms, and its marks are the means around their 10% and 90% points. Its count includes its share of the bonds, so a formally empty shell has one too.", "What a shell has below the lowest energy that is counted, as in the 2s bands of N, O and F, is left out, so its count can be short.", "In our tests against measurement (in arXiv:1505.05245 and arXiv:2007.11150), r²SCAN put the d states of Zn and Cd 1.6 to 3.2 eV too high.", "Energies are from the valence-band top, and states are counted down to −12 eV, or −17 for Zn 3d. A shell may have gaps between its marks, so its centre is a mean and needn't be a level. Weight in a distant band can pull a mark far out, and the centre too.", "The shares of the highest filled and the lowest empty state are means over any states that are degenerate with them. Those within 0.3 eV can differ, since a flatter band nearby can outweigh that state.", "The remaining notes are on the crystal's structure and ground state.", "The measured crystal that matches it was made under high pressure, and may be only metastable at normal pressure.", "A real form can lie above another if it is made at high pressure or temperature. DFT can also misrank two forms, as r²SCAN puts rutile above anatase, and hcp Co above bcc.", "The gap in r²SCAN is typically 20 to 30% too narrow, by our tests."], "caution": "Some of these results are doubtful; see the notes after them.", "structure": {"cell": {"a": 10.277, "b": 6.659, "c": 5.064}, "sites": [["Zn", "8d", 0.156, 0.0004, 0.1757], ["Si", "4c", 0.4079, 0.25, 0.1768], ["O", "4c", 0.0607, 0.25, 0.2384], ["O", "4c", 0.3877, 0.25, 0.8568], ["O", "8d", 0.1628, 0.5498, 0.7951]], "relaxed_in": "r²SCAN", "starting_structure": "a measured one from the Crystallography Open Database"}, "values": {"filled_shells": {"Zn 3d": {"electrons_per_atom": 9.9, "centre_eV": -4.03, "lower_mark_eV": -5.3, "upper_mark_eV": -1.8}, "Si 3p": {"electrons_per_atom": 0.9, "centre_eV": -4.28, "lower_mark_eV": -5.8, "upper_mark_eV": -1.7}, "O 2p": {"electrons_per_atom": 5.3, "centre_eV": -2.87, "lower_mark_eV": -5.9, "upper_mark_eV": -0.5}}, "shares_within_0.3_eV_of_the_valence_band_top_percent": {"O 2p": 83, "Zn 3d": 15, "the rest": 1}, "shares_within_0.3_eV_of_the_conduction_band_bottom_percent": {"O 2p": 4, "Si 3p": 1, "the rest": 95}, "shares_of_the_highest_filled_state_percent": {"O 2p": 82, "Zn 3d": 16, "the rest": 1}, "shares_of_the_lowest_empty_state_percent": {"O 2p": 1, "Si 3p": 1, "the rest": 98}}, "ground_state": {"method": "r²SCAN", "program": "our DFT code", "energy_above_hull_meV_per_atom": 14, "magnetic_order": "none"}, "notes_on_the_results": {"notes": ["The rest of the states lies in shells that aren't named, such as most elements' outer s, or in no orbital, as between the atoms. At the conduction-band bottom it is so large that the named shells are a poor description. Most metals' empty p shells aren't projected on, so their neighbours' counts and shares take in part of that weight.", "The remaining notes are on the crystal's structure and ground state.", "The crystal lies 14 meV per atom above another structure of this formula, a measured one (COD 9007627) in space group R-3."]}, "run_times": {"this_property": ["Our DFT code, r²SCAN single point with density of states (28 atoms, 60 k-points, 594-point k-mesh for the density of states): 35 s on 16 vCPUs (AMD EPYC)."]}}